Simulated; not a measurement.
{"formula": "Fe13O14", "space_group": "R-3", "property": "a calculation that gave no result", "of": {"calculation": "small strains"}, "method": {"name": "small strains, for the crystal as relaxed in r²SCAN+U (U = 2.5 eV on Fe)", "program": "The DFT code for the ground state"}, "notes": ["The remaining notes are on the crystal's structure and ground state.", "r²SCAN+U can choose the wrong magnetic order, or give one to a crystal that really has none."], "caution": "The crystal's structure or ground state is in some doubt; see the notes after the results.", "structure": {"cell": {"a": 8.015, "c": 15.023}, "sites": [["Fe", "3a", 0, 0, 0], ["Fe", "18f", 0.0545, 0.2297, 0.6613], ["Fe", "18f", 0.0474, 0.2479, 0.1678], ["O", "6c", 0, 0, 0.2416], ["O", "18f", 0.0416, 0.2256, 0.918], ["O", "18f", 0.0456, 0.2606, 0.4116]], "relaxed_in": "r²SCAN+U (U = 2.5 eV on Fe)", "starting_structure": "a calculated one from the Materials Project"}, "ground_state": {"method": "r²SCAN+U", "program": "dft", "energy_above_hull_meV_per_atom": 42, "magnetic_order": "ferrimagnetic"}, "notes_on_the_results": {"notes": ["A strained cell's electrons did not reach self-consistency.", "The remaining notes are on the crystal's structure and ground state.", "The lowest calculated mixture of competing phases rests on the fitted energy of Fe, with which that metal's compounds are usually off by 0.1 eV for each of its atoms, and seldom by over 0.3. Alloys and other metal-rich compounds of Fe are left out in r²SCAN+U, and one of them might lower the mixture.", "The ground state's Fermi level lies less than 0.1 eV below a gap of about 1.1 eV, with 1 hole between them for every 27 atoms.", "The crystal comes out as a metal with its U, which suits insulators: a U favours moments, and an order of charges or orbitals that would open a gap can be missed."]}, "run_times": {"this_calculation": ["r²SCAN+U relaxation in a fixed cell for the elastic constants, with its SCF unconverged, 4 runs (27 atoms, 7×7×7 k-mesh, spin-polarised): 11 to 25 min each on 16 vCPUs (AMD EPYC), summing to 73 min."]}}